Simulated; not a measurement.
{"formula": "Sr2NiPdO5", "space_group": "Cmc2_1", "property": "band gap", "method": {"name": "HSE06, without phonons or spin–orbit coupling", "program": "dft", "known_error": "In our tests on 44 magnetic insulators of 3d metals, HSE06 missed the measured gap, mostly an edge of absorption, by 0.7 eV on average, and was usually too wide."}, "notes": ["Whether the gap is direct is judged in the zone of the magnetic cell, which is twice as large as the crystal's primitive cell and folds its bands.", "HSE06 can hold up moments and open a false gap in a compound that is really a metal, as many with one d electron or a mixed valence are.", "The remaining notes are on the crystal's structure and ground state.", "r²SCAN+U can choose the wrong magnetic order, or give one to a crystal that really has none."], "values": {"band_gap_eV": 1.46, "gap_type": "indirect", "least_direct_gap_eV": 1.51, "sizes_of_the_largest_moments_within_atomic_spheres_μB": {"Ni": 1.62}}, "structure": {"cell": {"a": 3.249, "b": 13.791, "c": 10.681}, "sites": [["Sr", "4a", 0, 0.0905, 0], ["Sr", "4a", 0, 0.1349, 0.3591], ["Ni", "4a", 0, 0.4519, 0.2134], ["Pd", "4a", 0, 0.2186, 0.6349], ["O", "4a", 0, 0.0733, 0.6068], ["O", "4a", 0, 0.2697, 0.0152], ["O", "4a", 0, 0.3045, 0.2504], ["O", "4a", 0, 0.3644, 0.6715], ["O", "4a", 0, 0.4997, 0.3775]], "relaxed_in": "r²SCAN+U (U = 2.4 eV on Ni)", "starting_structure": "a calculated one from the Alexandria database"}, "ground_state": {"method": "r²SCAN+U", "program": "dft", "energy_above_hull_meV_per_atom": 104, "band_gap_eV": 0.44, "magnetic_order": "antiferromagnetic"}, "run_times": {"this_property": ["HSE06 single point with band energies (36 atoms, 20 k-points, bands at 8 k-points, spin-polarised): 1.8 min on 32 vCPUs (AMD EPYC)."]}}